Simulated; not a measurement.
{"formula": "Cs2SiTe4", "space_group": "C2/m", "property": "effective masses", "method": {"name": "r²SCAN+rVV10 without spin–orbit coupling or phonons, as the bare bands' conductivity masses, averaged over each edge's carriers at 300 K", "program": "The DFT code and BoltzTraP2 26.3.1", "known_error": "In our tests against HSE06 with spin–orbit coupling, r²SCAN's mean masses were 8% off for the electrons of 12 semiconductors and 13% off for the holes of nine, which were mostly too light."}, "notes": ["A carrier's mass is the harmonic mean over directions.", "The distance to the next band is the least at one k-point, among the states within 0.1 eV of the edge.", "Spin–orbit coupling on its heavy atoms can change the masses markedly.", "Coordinates of k are in the reciprocal axes of the conventional cell.", "The remaining notes are on the crystal's structure and ground state.", "The gap in r²SCAN+rVV10 is typically 20 to 30% too narrow, by our tests."], "structure": {"cell": {"a": 16.35, "b": 8.122, "c": 10.694, "beta": 122.04}, "sites": [["Cs", "4i", 0.0942, 0, 0.3579], ["Cs", "4i", 0.3446, 0, 0.2178], ["Si", "4i", 0.341, 0, 0.7959], ["Te", "4i", 0.1803, 0, 0.7671], ["Te", "4i", 0.373, 0, 0.5971], ["Te", "8j", 0.0954, 0.2483, 0.0383]], "relaxed_in": "r²SCAN+rVV10", "starting_structure": "a calculated one from the Open Quantum Materials Database"}, "values": {"electron_mass_mₑ": 0.89, "electron_masses_by_direction_mₑ": {"along b": 0.5, "at 5° from c": 1.0, "at 5° from the normal to the bc plane": 2.5}, "electron_density_of_states_mass_mₑ": 1.0, "effective_density_of_conduction_states_at_300_K_per_cm3": 2.5e+19, "conduction_bottom_at": "zone-boundary point k = (1, 0, −0.5)", "distance_to_the_next_conduction_band_eV": 0.3, "hole_mass_mₑ": 0.86, "hole_masses_by_direction_mₑ": {"along b": 0.34, "at 17° from c": 2.4, "at 17° from the normal to the bc plane": 7.7}, "hole_density_of_states_mass_mₑ": 1.8, "effective_density_of_valence_states_at_300_K_per_cm3": 5.9e+19, "valence_top_at": "zone-boundary point k = (1, 0, 0)", "distance_to_the_next_valence_band_eV": 0.09}, "ground_state": {"method": "r²SCAN+rVV10", "program": "dft", "energy_above_hull_meV_per_atom": 0, "magnetic_order": "none"}, "run_times": {"this_property": ["r²SCAN+rVV10 single point with band energies, 5 runs (14 atoms, 18 k-points): from 15 s (bands at 32 k-points) to 92 s (bands at 320 k-points) on 16 vCPUs, summing to 3.3 min.", "BoltzTraP2, band interpolation and Boltzmann transport (14 atoms, 8 bands, 409 irreducible k-points): 6 s on 4 vCPUs (AMD EPYC).", "Together these used 53 vCPU-minutes."]}}